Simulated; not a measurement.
{"formula": "Na3ScAs2Se6", "space_group": "C2/m", "property": "band gap", "method": {"name": "HSE06, without phonons or spin–orbit coupling, but for the values that name the coupling", "program": "dft", "known_error": "In our tests on 150 semiconductors to which it gave 1 to 4 eV, HSE06 missed the measured gap by 0.3 eV on average, and was up to about 1 eV too narrow in ionic ones."}, "notes": ["Coordinates of k are in the reciprocal axes of the conventional cell."], "structure": {"cell": {"a": 6.809, "b": 11.799, "c": 7.251, "beta": 108.24}, "sites": [["Na", "2a", 0, 0, 0], ["Na", "4g", 0, 0.3307, 0], ["Sc", "2d", 0, 0.5, 0.5], ["As", "4h", 0, 0.1667, 0.5], ["Se", "4i", 0.2384, 0, 0.7182], ["Se", "8j", 0.2394, 0.3327, 0.7165]], "relaxed_in": "r²SCAN", "starting_structure": "a calculated one from the Alexandria database"}, "values": {"band_gap_eV": 2.05, "gap_type": "indirect", "valence_top_at": "zone-boundary point k = (0, 1, 0)", "conduction_bottom_at": "zone-boundary point k = (0, 0, 0.5)", "least_direct_gap_eV": 2.34, "least_direct_gap_at": "zone-boundary point k = (0, 0, 0.5)", "band_gap_with_spin_orbit_eV": 2.02}, "ground_state": {"method": "r²SCAN", "program": "dft", "energy_above_hull_meV_per_atom": 54, "band_gap_eV": 1.76, "magnetic_order": "none"}, "notes_on_the_results": {"notes": ["The gap with spin–orbit coupling is HSE06's, less the 0.03 eV that the coupling takes from the gap in r²SCAN on this structure."]}, "run_times": {"this_property": ["HSE06 single point with band energies (12 atoms, 36 k-points, bands at 6 k-points): 17 s on 16 vCPUs (AMD EPYC).", "r²SCAN+SOC single point with band energies (12 atoms, 36 k-points, with a search for the band edges over many further k-points): 17 s on 16 vCPUs (Intel Xeon).", "Together these used 9.1 vCPU-minutes.", "Of these, the runs added for a study of the band edges with spin–orbit coupling (methods run: r²SCAN+SOC) used 4.5 vCPU-minutes.", "A calculation may also rest on runs that weren't added for it."]}}